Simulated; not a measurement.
{"formula": "CsKMn2Br6", "space_group": "C2/c", "property": "relaxed structure and formation energy", "method": {"name": "r²SCAN+U+rVV10 (U = 1.7 eV on Mn)", "program": "dft", "known_error": "On oxides and halides with a U in our tests, it missed measured formation enthalpies by 0.03 eV per atom and volumes by 2% on average. Its competing phases and elements may have used any of our builds. Put on one zero, their energies agreed within 0.13 meV per atom in nine of ten, but about one magnetic run in fifty ended in another state."}, "notes": ["A learned potential took the relaxation's first steps, and DFT finished it. No distortion of lower symmetry was looked for, except any that an order of spins or orbitals brings, so the crystal may be unstable against one.", "The hull is built from a list of measured and predicted phases of these elements, in the same method. Most of those were relaxed by a learned potential and then loosely by DFT, which in a few left the potential's cell as it was.", "The energies of the metals with a U, and of O₂, F₂ and Cl₂, each have a shift that is fitted to measured formation enthalpies.", "A label such as Br1 counts that element's sites, in the structure's order.", "The formation energy is relative to bcc Cs, bcc K, Mn's fitted energy and solid Br₂.", "Our list of phases has no other structure of this formula, so none was compared.", "In our tests on five chlorides and bromides, the gap in r²SCAN with a U was up to 1.5 eV too narrow.", "r²SCAN+U+rVV10 can choose the wrong magnetic order, or give one to a crystal that really has none."], "structure": {"cell": {"a": 14.931, "b": 13.042, "c": 7.756, "beta": 105.31}, "sites": [["Cs", "4e", 0, 0.1856, 0.25], ["K", "4e", 0, 0.6102, 0.25], ["Mn", "8f", 0.2169, 0.0903, 0.7514], ["Br", "8f", 0.1123, 0.4178, 0.1581], ["Br", "8f", 0.1376, 0.0337, -0.005], ["Br", "8f", 0.1649, 0.2663, 0.6612]], "relaxed_in": "r²SCAN+U+rVV10 (U = 1.7 eV on Mn)", "before_relaxation": {"source": "a calculated one from the Alexandria database", "space_group": "C2/c", "cell": {"a": 14.99, "b": 14.085, "c": 7.933, "beta": 104.24}, "sites": [["Cs", "4e", 0, 0.1823, 0.25], ["K", "4e", 0, 0.6014, 0.25], ["Mn", "8f", 0.2164, 0.0876, 0.7625], ["Br", "8f", 0.1143, 0.4123, 0.1615], ["Br", "8f", 0.1451, 0.0276, 0.0096], ["Br", "8f", 0.1505, 0.2444, 0.6738]]}}, "values": {"formation_energy_eV_per_atom": -1.519, "energy_above_hull_meV_per_atom": 88, "band_gap_eV": 4.29, "gap_is_direct": true, "least_direct_gap_eV": 4.29, "density_g_per_cm3": 3.47, "volume_Å3_per_atom": 36.42, "magnetic_order": "antiferromagnetic", "kind_of_order_is_decided_in_this_method": true, "net_moment_μB_per_formula_unit": 0.0, "dimensions_of_bonding": 3, "is_polar": false, "nearest_neighbours_Å": {"Mn–Br": 2.46, "K–Br": 3.17, "Cs–Br": 3.62}, "neighbours": {"Cs": "8 Br at 3.62 to 3.77 Å", "K": "6 Br (2 at 3.17, 2 at 3.19 and 2 at 3.20 Å) [KBr₆ octahedron, angles 77 to 119°]", "Mn": "4 Br (2 at 2.46 and 2 at 2.59 Å) [MnBr₄ tetrahedron, angles 100 to 115°]", "Br1": "1 Mn at 2.46 Å, 2 K at 3.19 and 3.20 Å and 1 Cs at 3.62 Å", "Br2": "2 Mn at 2.59 Å (122° apart) and 2 Cs at 3.73 and 3.77 Å", "Br3": "1 Mn at 2.46 Å, 1 K at 3.17 Å and 1 Cs at 3.63 Å"}, "lowest_mixture_of_other_formulas": [{"formula": "CsMnBr3", "space_group": "P6_3/mmc", "share_of_atoms": 0.5, "formation_energy_eV_per_atom": -1.643, "structure_is_from": "the Materials Project"}, {"formula": "KMnBr3", "space_group": "Pnma", "share_of_atoms": 0.5, "formation_energy_eV_per_atom": -1.572, "structure_is_from": "the Materials Project"}], "energy_above_that_mixture_meV_per_atom": 88}, "notes_on_the_results": {"notes": ["Through its 4 Br, Mn shares corners with 2 Mn (Mn–Br–Mn 122°). That count leaves out Cs and K.", "Occupations of the d shells' natural orbitals, out of 1 for each spin, with U = 1.7 eV on Mn: Mn, majority 1.00 × 4, 0.99 and minority 0.08, 0.07 × 2, 0.03 × 2.", "The band gap is direct, at Γ."]}, "run_times": {"relaxation_and_ground_state": ["The learned potential PET-OMat, first guess at the structure, which DFT may not use (20 atoms): 9 s on 4 vCPUs (AMD EPYC).", "r²SCAN+U+rVV10 single point, 17 runs (spin-polarised): from 6 s (20 atoms, 12 k-points, light settings) to 37 s (40 atoms, 20 k-points, light settings) on 16 vCPUs, summing to 5.4 min.", "r²SCAN+U+rVV10 relaxation, 4 runs (20 atoms, spin-polarised): from 12 s (12 k-points, 2 steps) to 88 s (60 k-points, 5 steps) on 16 vCPUs (Intel Xeon), summing to 3.0 min.", "r²SCAN+U+rVV10 single point with band energies, 2 runs (20 atoms, 60 k-points, spin-polarised): 34 s (bands at 5 k-points) and 1.9 min (bands at 58 k-points) on 16 vCPUs (Intel Xeon).", "Together these used 2.9 vCPU-hours."]}}